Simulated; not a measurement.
{"formula": "Ge3Te2Se", "space_group": "Pmmn", "property": "Bader charges", "method": {"name": "r²SCAN+rVV10, with Bader's analysis of the density", "program": "our DFT code", "known_error": "In our tests on over 100 crystals, our DFT code's and VASP's mean charges of an element differed by 0.01 e in the median, and by about 0.3 e at most, in perchlorates, where our DFT code's match a calculation with all the electrons."}, "notes": ["A Bader charge is not an oxidation state: in a salt it's usually smaller, and in an alloy it also counts how the atoms share the space.", "Our own script averages the atoms' charges, and gives any maximum of the density on a bond between two like atoms of a non-metal or metalloid to those atoms.", "The values leave out spin–orbit coupling."], "caution": "The crystal's structure or ground state is in some doubt; see the notes after the results.", "structure": {"origin_choice": 2, "cell": {"a": 4.131, "b": 12.363, "c": 5.924}, "sites": [["Ge", "2a", 0.25, 0.25, 0.2022], ["Ge", "4e", 0.25, 0.5897, 0.236], ["Te", "4e", 0.25, 0.5792, 0.7482], ["Se", "2a", 0.25, 0.25, 0.7727]], "relaxed_in": "r²SCAN+rVV10", "starting_structure": "a calculated one from the Alexandria database"}, "values": {"mean_charges_e": {"Ge": 0.52, "Te": -0.43, "Se": -0.69}, "mean_basin_volumes_Å3": {"Ge": 19.7, "Te": 32.2, "Se": 27.7}}, "ground_state": {"method": "r²SCAN+rVV10", "program": "our DFT code", "energy_above_hull_meV_per_atom": 67, "magnetic_order": "none"}, "notes_on_the_results": {"notes": ["The remaining notes are on the crystal's structure and ground state.", "Another structure of this formula, one from OQMD in space group P3m1, lies 22 meV per atom below the crystal.", "In r²SCAN+rVV10, a gap as narrow as this crystal's is often half the real one, or less."]}, "run_times": {"this_property": ["Our DFT code, r²SCAN+rVV10 single point with Bader charges (12 atoms, 150 k-points): 34 s on 4 vCPUs (AMD EPYC)."]}}